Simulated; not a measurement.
{"material": "amorphous SiO₂/largely crystalline HfO₂ with an oxide layer of 50% Sr and 50% Y", "family": "dipole layers between amorphous silica and largely crystalline hafnia", "design": {"dopant": "Sr", "codopant": "Y", "share": 50}, "added_cations_1e14_per_cm2": {"Sr": 3.63, "Y": 3.63}, "method": "Learned potentials made this structure. NEP89 quenched the two films, and PET-MAD relaxed them, and then, with every mass set to 25 u, melted the middle of the stack at 5000 K, held it at 3200 K for 4.5 ps, cooled it to 1400 K in 9 ps and then to 100 K, and relaxed it. r²SCAN at 500 eV (PAW, Γ point, dipole correction) then relaxed it for up to 12 steps, towards 0.12 eV/Å. Atoms tagged 0 stayed where the potentials put them, and those tagged 2 moved as one body. The undoped stacks' and crystalline oxides' values were calculated beforehand in the DFT code, with the same PAW files. A threshold shift is the vacuum step of a blank, which is the same stack with a layer of HfO₂, less this stack's.", "check_against_measurements": "This method missed its check: for six elements, differences between mean shifts were 0.32 V off, where 0.25 was allowed and predicting no change gives 0.44. That supports a large change's direction, and not its size. The other quantities are unchecked. Measured with Sr alone, in other stacks: the most negative of five caps of unknown dose (Kirsch et al., Applied Physics Letters, 2008), whose shifts were 0.25 to 0.6 V in size (Sivasubramani et al., VLSI Symposium 2007). Measured with Y alone, in other stacks: −0.14 V for 0.1 nm of its oxide, and −0.22 V for 0.7 nm (Zheng et al., IEEE Transactions on Electron Devices, 2022).", "limits": "There is no silicon channel, gate metal or fixed charge, and the layer was put at the interface by hand. The potentials have no explicit long-range electrostatics. PET-MAD's energies favour large dipoles more than r²SCAN's do, so it probably exaggerates differences between layers. The slab's free faces can set its gap. The melt's height is fixed by an assumed volume for each oxide, which the added thickness mostly repeats.", "note": "This is one small glass. Its step scatters from glass to glass by 0.6 to 1.2 V, depending on the layer, so only the mean of many is a prediction. A state's shares are as the DFT code divides it among the atoms, and another division would give other shares.", "zero_of_the_shifts": "The blank only adds HfO₂ to HfO₂, which should shift nothing, yet its vacuum step lies 0.26 ± 0.05 V from that of the stack with no layer, for an unknown cause. So the zero of these shifts is unsure by about that much, and those from the blank were mostly more negative than the measured ones.", "threshold_shift_of_all_cells_V": {"mean": -0.611, "standard_error": 0.078, "cells": 128, "mean_from_the_stack_with_no_layer": -0.346}, "r2SCAN": {"vacuum_step_hafnia_less_silica_eV": -1.675, "slab_gap_eV": 3.784, "highest_filled_state_shares": {"O": 0.95, "Si": 0.04, "Hf": 0.0, "Sr": 0.01, "Y": 0.0}, "lowest_empty_state_shares": {"O": 0.5, "Si": 0.02, "Hf": 0.38, "Sr": 0.05, "Y": 0.04}, "threshold_shift_V": -0.183, "largest_force_left_eV_per_angstrom": 0.086, "dopants": {"Sr": {"effective_coordination_number": 4.92, "oxygen_bond_angstrom": 2.525, "share_of_its_oxygens_on_Si": 0.68, "share_of_its_oxygens_on_Hf": 0.36}, "Y": {"effective_coordination_number": 4.99, "oxygen_bond_angstrom": 2.243, "share_of_its_oxygens_on_Si": 0.59, "share_of_its_oxygens_on_Hf": 0.47}}, "Si_O_Si_bridges": 40, "oxygens_on_one_Si": 16, "O_O_bonds": 0}, "structure_from_the_learned_potentials": {"cell_angstrom": [10.5, 10.5, 29.0], "elements": "O O Si O Si O O O O O Si Si O O O O O O O Si O O Si O O O O O Si O O O O Si O Si O Si O O Si O O O Si O O O Si O Si Si Si Si Si O O O O O O O O O Si Si Si Si O Si O Si Hf O O O Hf Hf O O O O O O Hf Hf O O O O O O O O O O O O O O O Hf Hf O O Hf Hf O O Hf Hf O O O Hf O O Hf Hf Hf O Hf O O O O O Hf O O Hf Hf O Hf O O O O Hf Hf O O Hf Hf O Sr O Y O Y O Y O O Y O O O Sr Sr Sr O", "tags": "000100110111100000111011001101010000010101100100101111111100111110000000112212212121222121111221222222112111122221221122112121122211211112121112111111111111111111", "positions_angstrom": [[3.497, 2.172, 6.163], [4.709, 10.22, 8.49], [0.591, 2.062, 8.525], [7.472, 2.585, 9.2], [2.102, 1.363, 6.173], [1.678, 7.81, 5.065], [0.47, 2.185, 10.171], [3.621, 3.899, 12.243], [9.574, 1.588, 8.181], [8.485, 0.437, 10.43], [6.972, 4.056, 9.617], [9.579, 5.222, 11.105], [5.81, 3.982, 10.73], [1.025, 2.388, 5.507], [9.637, 4.157, 6.256], [4.038, 8.484, 5.717], [7.383, 0.137, 8.132], [5.687, 0.768, 6.323], [4.912, 8.222, 10.46], [4.66, 4.865, 11.523], [10.432, 6.01, 10.013], [10.448, 8.305, 8.798], [4.686, 1.016, 9.535], [8.244, 4.724, 10.359], [1.365, 6.654, 7.445], [8.922, 6.267, 7.876], [8.39, 7.635, 10.237], [2.342, 7.782, 9.706], [2.509, 8.99, 5.823], [9.31, 8.948, 12.486], [2.26, 10.498, 5.298], [3.433, 1.057, 10.496], [4.19, 7.248, 8.094], [8.236, 1.189, 9.0], [9.948, 6.637, 5.53], [6.011, 10.142, 7.464], [7.526, 5.428, 5.836], [3.924, 7.294, 9.702], [5.747, 3.474, 6.238], [7.664, 3.815, 16.488], [4.978, 2.168, 6.777], [9.086, 6.235, 12.301], [10.285, 3.977, 11.885], [4.911, 2.234, 8.42], [9.001, 5.64, 6.384], [6.959, 7.822, 12.517], [5.216, 6.1, 6.198], [1.629, 1.094, 7.721], [10.085, 2.352, 11.569], [0.963, 3.523, 7.884], [6.108, 6.898, 13.602], [9.484, 7.073, 9.166], [0.82, 1.857, 15.231], [6.19, 3.418, 17.018], [8.467, 7.755, 11.883], [3.966, 5.804, 10.406], [5.514, 5.64, 12.722], [6.28, 2.087, 18.023], [6.573, 4.87, 8.29], [2.074, 9.091, 7.376], [7.164, 0.439, 12.996], [5.974, 0.97, 10.695], [0.271, 1.358, 12.608], [5.329, 2.942, 15.726], [7.399, 1.052, 11.51], [6.244, 4.941, 6.683], [4.938, 7.596, 6.725], [1.471, 7.997, 8.371], [6.199, 8.6, 6.998], [1.042, 6.544, 5.846], [1.518, 5.007, 5.563], [0.704, 3.779, 6.282], [9.777, 9.036, 19.769], [3.268, 2.296, 18.657], [6.332, 6.547, 22.12], [9.832, 4.024, 21.93], [4.591, 0.752, 18.259], [8.081, 5.432, 22.412], [8.077, 9.311, 23.866], [1.628, 7.551, 16.505], [6.332, 4.023, 21.928], [8.223, 0.041, 20.085], [2.831, 6.547, 22.122], [10.002, 7.886, 17.954], [4.581, 5.433, 22.412], [1.08, 0.184, 22.398], [8.084, 6.872, 23.932], [1.018, 2.812, 19.885], [9.83, 1.304, 22.112], [2.418, 4.972, 18.0], [8.179, 7.901, 20.01], [9.416, 8.666, 15.405], [5.336, 7.519, 19.744], [4.579, 9.312, 23.87], [4.581, 6.871, 23.935], [7.152, 6.296, 14.674], [6.328, 9.275, 21.916], [4.579, 4.058, 23.881], [9.831, 6.55, 22.11], [4.579, 1.616, 23.927], [9.831, 9.278, 21.914], [6.332, 8.022, 23.502], [6.257, 5.808, 19.289], [0.982, 7.943, 20.008], [2.831, 9.273, 21.916], [9.657, 3.682, 16.656], [0.423, 9.088, 16.532], [1.056, 10.499, 20.267], [7.873, 0.651, 16.018], [1.08, 5.432, 22.411], [9.831, 8.02, 23.497], [1.082, 4.058, 23.883], [1.08, 1.616, 23.929], [0.962, 2.408, 16.829], [2.831, 8.021, 23.503], [2.83, 1.299, 22.11], [6.82, 6.832, 17.665], [2.702, 9.056, 19.848], [9.831, 2.766, 23.51], [6.33, 2.765, 23.508], [4.206, 0.908, 13.474], [1.264, 6.622, 18.377], [8.079, 4.058, 23.884], [6.434, 10.038, 18.206], [2.829, 4.023, 21.927], [5.427, 4.568, 17.814], [3.05, 7.573, 18.65], [4.579, 0.183, 22.396], [1.076, 6.871, 23.932], [6.33, 1.299, 22.114], [8.032, 0.847, 17.97], [1.214, 1.309, 18.653], [8.08, 1.616, 23.93], [2.824, 4.063, 19.723], [1.087, 5.285, 20.243], [0.736, 0.227, 15.258], [10.088, 10.478, 18.036], [1.079, 9.311, 23.869], [9.817, 4.098, 19.816], [8.081, 0.186, 22.397], [4.532, 10.268, 20.095], [10.099, 5.111, 18.083], [6.557, 8.994, 19.906], [2.831, 2.765, 23.506], [8.031, 5.072, 20.158], [4.609, 7.985, 16.733], [4.501, 5.05, 20.26], [5.705, 0.936, 14.912], [9.166, 2.58, 18.504], [2.743, 1.978, 12.388], [2.555, 10.302, 18.194], [8.52, 6.814, 16.352], [9.725, 5.203, 15.463], [8.398, 2.369, 11.863], [9.238, 10.439, 14.005], [5.006, 7.853, 14.274], [9.807, 2.43, 14.949], [2.017, 2.566, 14.479], [8.212, 4.314, 13.768], [4.895, 9.465, 12.265], [3.167, 4.017, 15.957], [4.559, 0.008, 16.465]]}, "structure_after_r2SCAN": {"cell_angstrom": [10.5, 10.5, 29.0], "elements": "O O Si O Si O O O O O Si Si O O O O O O O Si O O Si O O O O O Si O O O O Si O Si O Si O O Si O O O Si O O O Si O Si Si Si Si Si O O O O O O O O O Si Si Si Si O Si O Si Hf O O O Hf Hf O O O O O O Hf Hf O O O O O O O O O O O O O O O Hf Hf O O Hf Hf O O Hf Hf O O O Hf O O Hf Hf Hf O Hf O O O O O Hf O O Hf Hf O Hf O O O O Hf Hf O O Hf Hf O Sr O Y O Y O Y O O Y O O O Sr Sr Sr O", "tags": "000100110111100000111011001101010000010101100100101111111100111110000000112212212121222121111221222222112111122221221122112121122211211112121112111111111111111111", "positions_angstrom": [[3.497, 2.172, 6.163], [4.709, 10.22, 8.49], [0.591, 2.062, 8.525], [7.494, 2.596, 9.213], [2.102, 1.363, 6.173], [1.678, 7.81, 5.065], [0.458, 2.236, 10.16], [3.609, 4.028, 12.378], [9.574, 1.588, 8.181], [8.469, 0.416, 10.414], [6.93, 4.044, 9.622], [9.513, 5.251, 11.12], [5.709, 3.9, 10.674], [1.025, 2.388, 5.507], [9.637, 4.157, 6.256], [4.038, 8.484, 5.717], [7.383, 0.137, 8.132], [5.687, 0.768, 6.323], [4.915, 8.22, 10.454], [4.667, 4.863, 11.507], [10.372, 5.995, 10.006], [10.448, 8.305, 8.798], [4.682, 1.017, 9.517], [8.13, 4.74, 10.461], [1.365, 6.654, 7.445], [8.922, 6.267, 7.876], [8.351, 7.653, 10.2], [2.341, 7.78, 9.708], [2.509, 8.99, 5.823], [9.285, 9.017, 12.396], [2.26, 10.498, 5.298], [3.406, 1.085, 10.447], [4.19, 7.248, 8.094], [8.236, 1.189, 9.0], [9.948, 6.637, 5.53], [6.011, 10.142, 7.464], [7.526, 5.428, 5.836], [3.921, 7.298, 9.695], [5.747, 3.474, 6.238], [7.666, 3.802, 16.19], [4.978, 2.168, 6.777], [9.044, 6.299, 12.291], [10.229, 4.007, 11.889], [4.911, 2.234, 8.42], [9.001, 5.64, 6.384], [6.928, 7.885, 12.482], [5.216, 6.1, 6.198], [1.629, 1.094, 7.721], [10.083, 2.381, 11.563], [0.963, 3.523, 7.884], [6.087, 6.907, 13.508], [9.464, 7.088, 9.154], [0.869, 1.877, 15.105], [6.175, 3.515, 16.761], [8.438, 7.811, 11.84], [3.958, 5.816, 10.421], [5.675, 5.567, 12.634], [6.242, 2.111, 17.657], [6.573, 4.87, 8.29], [2.074, 9.091, 7.376], [7.108, 0.425, 12.956], [5.962, 0.968, 10.659], [0.339, 1.384, 12.545], [5.263, 3.195, 15.448], [7.381, 1.024, 11.481], [6.244, 4.941, 6.683], [4.938, 7.596, 6.725], [1.471, 7.997, 8.371], [6.199, 8.6, 6.998], [1.042, 6.544, 5.846], [1.518, 5.007, 5.563], [0.704, 3.779, 6.282], [9.889, 9.034, 19.534], [3.321, 2.23, 18.532], [6.414, 6.531, 21.863], [9.914, 4.008, 21.674], [4.638, 0.737, 18.019], [8.164, 5.416, 22.156], [8.16, 9.295, 23.609], [1.63, 7.471, 16.196], [6.414, 4.007, 21.672], [8.289, 0.051, 19.834], [2.914, 6.53, 21.865], [10.102, 7.889, 17.742], [4.663, 5.417, 22.155], [1.162, 0.168, 22.141], [8.167, 6.856, 23.676], [1.043, 2.818, 19.615], [9.913, 1.288, 21.855], [2.503, 4.918, 17.651], [8.277, 7.925, 19.826], [9.47, 8.7, 15.252], [5.327, 7.571, 19.611], [4.661, 9.296, 23.613], [4.664, 6.855, 23.678], [7.073, 6.394, 14.671], [6.411, 9.259, 21.66], [4.662, 4.042, 23.624], [9.914, 6.533, 21.854], [4.662, 1.6, 23.67], [9.914, 9.262, 21.658], [6.414, 8.006, 23.246], [6.313, 5.862, 19.158], [1.1, 7.925, 19.738], [2.914, 9.257, 21.659], [9.659, 3.688, 16.43], [0.525, 9.083, 16.314], [1.16, 10.464, 20.028], [7.918, 0.669, 15.815], [1.163, 5.416, 22.154], [9.914, 8.004, 23.24], [1.164, 4.042, 23.626], [1.163, 1.6, 23.672], [0.914, 2.369, 16.701], [2.914, 8.005, 23.246], [2.913, 1.283, 21.854], [6.932, 6.996, 17.603], [2.839, 8.975, 19.59], [9.914, 2.749, 23.253], [6.413, 2.749, 23.252], [4.207, 1.013, 13.338], [1.362, 6.583, 18.095], [8.162, 4.042, 23.628], [6.48, 10.076, 17.976], [2.912, 4.006, 21.67], [5.585, 4.698, 17.639], [3.144, 7.53, 18.319], [4.662, 0.167, 22.14], [1.159, 6.855, 23.676], [6.413, 1.283, 21.857], [8.084, 0.878, 17.769], [1.337, 1.281, 18.449], [8.163, 1.6, 23.674], [2.883, 4.064, 19.42], [1.184, 5.283, 19.959], [0.84, 0.244, 15.087], [10.14, 10.486, 17.821], [1.162, 9.295, 23.612], [9.873, 4.11, 19.562], [8.163, 0.17, 22.14], [4.614, 10.281, 19.861], [10.138, 5.134, 17.829], [6.646, 8.986, 19.648], [2.913, 2.749, 23.25], [8.112, 5.105, 19.946], [4.825, 8.002, 16.55], [4.55, 5.057, 20.013], [5.715, 1.128, 14.767], [9.075, 2.657, 18.282], [2.711, 2.035, 12.298], [2.649, 10.234, 17.943], [8.621, 6.843, 16.238], [9.696, 5.202, 15.225], [8.403, 2.322, 11.871], [9.236, 10.515, 13.939], [4.828, 7.708, 14.087], [9.846, 2.406, 14.773], [2.048, 2.659, 14.391], [8.024, 4.348, 13.668], [4.791, 9.476, 12.254], [3.206, 4.563, 15.15], [4.634, 0.015, 16.205]]}, "run_times": ["melt and quench of 2 cells with the learned potential PET-MAD, 64 runs (162 atoms): 1,998 to 7,492 s each on 4 vCPUs (AMD EPYC, Intel Xeon).", "r²SCAN relaxation, 128 runs (162 atoms): 122 to 1,138 s each on 16 vCPUs (AMD EPYC, Intel Xeon).", "HSE06 single point, 4 runs (162 atoms): 464 to 1,174 s each on 16 vCPUs (AMD EPYC, Intel Xeon)."]}